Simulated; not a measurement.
{"formula": "RbCr2F7", "space_group": "P2/m", "property": "magnetic ground state among collinear orders", "method": {"name": "r²SCAN+U (U = 1 eV on Cr)", "program": "dft", "known_error": "On oxides and halides with a U in our tests, it told rightly whether a magnet has a net moment or is an antiferromagnet in 158 of 184, missed measured ordered moments by 0.3 μB on average, and gave an order to 10 of 11 that really have none. Its competing phases and elements may have used any of our builds. Put on one zero, their energies agreed within 0.13 meV per atom in nine of ten, but about one magnetic run in fifty ended in another state."}, "notes": ["The moments are spins alone, and a site's is that within a sphere whose radius is about 0.4 of its atom's shortest bond.", "A label such as F3 counts that element's sites, in the structure's order.", "In our tests on five chlorides and bromides, the gap in r²SCAN with a U was up to 1.5 eV too narrow. We have tested no fluoride, whose gap may be several eV too narrow."], "caution": "Some of these results are doubtful; see the notes after them.", "values": {"magnetic_order": "antiferromagnetic", "kind_of_order_is_decided_in_this_method": true, "net_moment_μB_per_formula_unit": 0.0, "site_moments_μB": {"Cr": [2.33, -2.33], "F3": [0.04, -0.04]}, "list_of_orders": [{"order": "the ground state's order (spins opposed in none of the Cr–Cr pairs at 3.00 Å, all at 3.82 Å, all at 3.85 Å and none at 5.18 Å)", "energy_meV_per_magnetic_atom": -24}, {"order": "spins opposed in none of the Cr–Cr pairs at 3.00 Å, all at 3.82 Å, all at 3.85 Å and all at 5.18 Å", "energy_meV_per_magnetic_atom": -24}, {"order": "spins opposed in all of the Cr–Cr pairs at 3.00 Å, all at 3.82 Å, all at 3.85 Å and none at 5.18 Å", "energy_meV_per_magnetic_atom": -21}, {"order": "spins opposed in all of the Cr–Cr pairs at 3.00 Å, all at 3.82 Å, all at 3.85 Å and all at 5.18 Å", "energy_meV_per_magnetic_atom": -21}, {"order": "parallel spins", "energy_meV_per_magnetic_atom": 0}]}, "structure": {"cell": {"a": 6.175, "b": 3.839, "c": 6.674, "beta": 103.08}, "sites": [["Rb", "1a", 0, 0, 0], ["Cr", "2n", 0.3132, 0.5, 0.6101], ["F", "1f", 0, 0.5, 0.5], ["F", "2m", 0.3099, 0, 0.6023], ["F", "2n", 0.2648, 0.5, 0.8705], ["F", "2n", 0.3652, 0.5, 0.3278]], "relaxed_in": "r²SCAN+U (U = 1 eV on Cr)", "starting_structure": "a calculated one from the Alexandria database"}, "ground_state": {"method": "r²SCAN+U", "program": "dft", "energy_above_hull_meV_per_atom": 46}, "notes_on_the_results": {"notes": ["By their coarse meshes of k-points, the list's energies can be several meV off.", "Spins are parallel out to 3.00 Å, and opposed in all of the Cr–Cr pairs at 3.81 Å and in all at 3.84 Å. The spins form alternating (112) layers, 2.2 Å apart. The pairs that F bridges at over 140° are Cr–F–Cr at 3.81 Å (180°) and 3.84 Å (177°), all opposed.", "This is the lowest state found from 17 collinear starts. The list's distances and energies, per Cr, are from rougher runs with fewer k-points, on the structure relaxed from parallel spins. With the two compared states relaxed and with the full k-points, this state lies 24 meV per Cr below parallel spins. The list leaves out further states, from −15.1 up."]}}